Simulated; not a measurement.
{"formula": "Y2Ni7Zn3", "space_group": "P2/m", "property": "relaxed structure and formation energy", "method": {"name": "r²SCAN", "program": "dft", "known_error": "On alloys and other crystals with few anions or none in our tests, it missed measured formation enthalpies by 0.05 eV per atom and volumes by 1.5% on average. Its competing phases and elements may have used any of our builds. Put on one zero, their energies agreed within 0.13 meV per atom in nine of ten, but about one magnetic run in fifty ended in another state."}, "notes": ["A learned potential took the relaxation's first steps, and DFT finished it. No distortion of lower symmetry was looked for, except any that an order of spins or orbitals brings, so the crystal may be unstable against one.", "The hull is built from a list of measured and predicted phases of these elements, in the same method. Most of those were relaxed by a learned potential and then loosely by DFT, which in a few left the potential's cell as it was.", "In our tests the cohesive energies of 22 transition metals missed by 0.4 eV per atom on average, and a compound carries its elements' errors in proportion.", "The states at the Fermi level are averaged over about 0.1 eV.", "A label such as Ni1 counts that element's sites, in the structure's order.", "The formation energy is relative to hcp Y (ferromagnetic in r²SCAN, unlike the real metal; the moments lower that metal by about 40 meV per Y atom), ferromagnetic fcc Ni and hcp Zn.", "Our list of phases has no other structure of this formula, so none was compared."], "values": {"formation_energy_eV_per_atom": -0.374, "energy_above_hull_meV_per_atom": 0, "cohesive_energy_eV_per_atom": 4.14, "band_gap_eV": 0.0, "states_at_fermi_level_per_eV_per_atom": 0.54, "unenhanced_sommerfeld_coefficient_mJ_per_K2_per_mol_of_atoms": 1.27, "density_g_per_cm3": 7.75, "volume_Å3_per_atom": 14.02, "magnetic_order": "none", "dimensions_of_bonding": 3, "is_polar": false, "nearest_neighbours_Å": {"Ni–Ni": 2.41, "Ni–Zn": 2.43, "Y–Ni": 2.75}, "neighbours": {"Y": "12 Ni at 2.75 to 3.24 Å and 6 Zn (2 at 3.14, 2 at 3.20 and 2 at 3.21 Å)", "Ni1 and Ni2": "2 Zn at 2.43 to 2.45 Å, 6 Ni at 2.43 to 2.46 Å and 4 Y at 3.12 to 3.14 Å [icosahedron]", "Ni3": "4 Ni at 2.41 Å, 4 Zn (2 at 2.46 and 2 at 2.47 Å) and 4 Y at 3.24 Å [icosahedron]", "Ni4": "5 Ni (2 at 2.41 and 3 at 2.70 to 2.95 Å), 4 Zn (2 at 2.47 and 2 at 2.50 Å) and 3 Y (2 at 2.88 and 1 at 2.92 Å)", "Ni5": "7 Ni (4 at 2.43 to 2.44 and 3 at 2.79 to 2.95 Å), 2 Zn at 2.46 Å and 3 Y (1 at 2.75, 1 at 2.81 and 1 at 2.85 Å)", "Zn1": "6 Ni (2 at 2.46 and 4 at 2.47 Å), 2 Zn at 2.54 Å and 4 Y at 3.21 Å [icosahedron]", "Zn2": "7 Ni at 2.43 to 2.50 Å, 1 Zn at 2.54 Å and 4 Y (2 at 3.14 and 2 at 3.20 Å) [icosahedron]"}, "shortest_distances_of_other_pairs_Å": {"Y–Y": 3.99}, "lowest_mixture_of_other_formulas": [{"formula": "YNi3Zn2", "space_group": "Cmmm", "share_of_atoms": 0.5, "formation_energy_eV_per_atom": -0.386, "structure_is_by_analogy": true}, {"formula": "YNi4Zn", "space_group": "Cmmm", "share_of_atoms": 0.5, "formation_energy_eV_per_atom": -0.354, "structure_is_by_analogy": true}], "energy_above_that_mixture_meV_per_atom": -4}, "structure": {"cell": {"a": 4.915, "b": 3.992, "c": 8.575, "beta": 90.85}, "sites": [["Y", "2m", 0.251, 0, 0.2422], ["Ni", "1b", 0, 0.5, 0], ["Ni", "1e", 0.5, 0.5, 0], ["Ni", "1f", 0, 0.5, 0.5], ["Ni", "2m", 0.2404, 0, 0.578], ["Ni", "2m", 0.2494, 0, 0.9218], ["Zn", "1h", 0.5, 0.5, 0.5], ["Zn", "2n", 0.241, 0.5, 0.7543]], "relaxed_in": "r²SCAN", "before_relaxation": {"source": "a guess, made by putting other elements into another crystal's structure, and relaxing or resizing it with learned potentials", "space_group": "P2/m", "cell": {"a": 4.915, "b": 3.996, "c": 8.577, "beta": 90.62}, "sites": [["Y", "2m", 0.2505, 0, 0.2421], ["Ni", "1b", 0, 0.5, 0], ["Ni", "1e", 0.5, 0.5, 0], ["Ni", "1f", 0, 0.5, 0.5], ["Ni", "2m", 0.2409, 0, 0.5795], ["Ni", "2m", 0.2501, 0, 0.9211], ["Zn", "1h", 0.5, 0.5, 0.5], ["Zn", "2n", 0.2405, 0.5, 0.7537]]}}, "notes_on_the_results": {"notes": ["The relaxed crystal is itself among the listed phases, one built by analogy with a form of Ce₂Cu₇Zn₃.", "No lower state came from starting with parallel or opposed spins."]}, "run_times": {"relaxation_and_ground_state": ["The learned potential PET-OMat, first guess at the structure, which DFT may not use (12 atoms): 7 s on 4 vCPUs (AMD EPYC).", "r²SCAN single point, 2 runs (12 atoms): 15 s (180 k-points, light settings) and 18 s (60 k-points, spin-polarised) on 4 vCPUs (AMD EPYC).", "r²SCAN single point, 9 runs (12 atoms): from 9 s to 14 s (both of those: 180 k-points, spin-polarised, light settings) on 16 vCPUs (AMD EPYC), summing to 1.8 min.", "r²SCAN relaxation (12 atoms, 252 k-points, 5 steps): 13 s on 16 vCPUs (AMD EPYC).", "r²SCAN single point with band energies (12 atoms, 288 k-points, bands at 356 k-points): 21 s on 16 vCPUs (AMD EPYC).", "Together these used 41 vCPU-minutes."]}}